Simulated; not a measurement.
{"defect": "a vacancy of O", "place": "8.8 Å from the electrode's outer plane at interface 2, in the amorphous Al₂O₃", "stack": "amorphous Al₂O₃ between TaN(001) electrodes", "series": ["A vacancy of O, in a stack of amorphous Al₂O₃ between TaN(001) electrodes, by its depth", "A vacancy of O in the middle of the oxide, for amorphous Al₂O₃ between electrodes, by the electrode"], "model": "The clean cell has 315 atoms and an area of 126 Å², with sides of 11.2 and 11.2 Å. It repeats the electrode and the oxide with no vacuum, so it's a shorted capacitor with two interfaces, whose outer planes of metal are 17.7 Å apart. The electrode is 5 atomic planes of stoichiometric rock-salt TaN(001). It has r²SCAN's lattice. The oxide has its exact formula, with no further oxygen for the electrode. So thin a glass lies partly in layers along the electrodes. The learned potential PET-MAD melted the oxide and cooled it over 19 ps to its bulk's density, with springs that kept the electrode whole and the layers from mixing. r²SCAN took one of 2 such stacks, in which less space charge was frozen than in the lowest, tried 14 local disturbances on it (none of the last round lowered it by over 0.06 eV), and relaxed its atoms and period. It is one model, and a real interface has many structures. A barrier comes from a straight line through the oxide's inner potentials, extended towards the metal, though in a glass they can bend. ", "method": "Plane-wave PAW DFT, with waves that fade out about a cutoff of 510 eV and end at 561, a shifted 2×2×1 k-mesh and 0.2 eV of Gaussian smearing, extrapolated to none. The meta-GGA r²SCAN and the screened hybrid HSE06 each relaxed all the atoms, and the meta-GGA LAK is a single point on r²SCAN's structures. Each functional's last run had a search for lower electronic states, and a free spin unless a note says otherwise. A hybrid gives the oxide the widest gap of these, and is the least suited to the metal. The learned potential PET-MAD relaxed 15 starts at this site. r²SCAN relaxed 4 of the resulting forms and the unrelaxed site, and then the lowest with its ions moved as for a higher and a lower charge. HSE06 began from r²SCAN's lowest, from any near rival of another charge, from the unrelaxed site, and with those moves if a level lay near the Fermi level. Before r²SCAN's lowest form was chosen, another learned potential relaxed 64 distortions of the best so far, and r²SCAN relaxed 1 of the new forms that it gave. The lattice is the clean stack's. Every formation energy includes r²SCAN's step to a 4×4×1 mesh, which is −0.00 eV. The oxide's band edges are its bulk's in the same functional, lined up by the potential at its inner atoms. A glass's lie in the tails of its bands. The cell is neutral, so any charge on the defect comes from the electrodes, whose Fermi level sets it. Every value is for this cell's 8.0 × 10¹³ defects per cm², with no correction to a lone defect. Inside the oxide that density favours smaller charges, lowers a positive defect's levels and raises a negative one's. No value has vibrations or temperature.", "known_errors": "Against 10 measured barriers for electrons, in stacks with stoichiometric interfaces, HSE06 was 1.34 eV off on average (42% of their size), mostly too low. That failed our check, as it did no better between like cases than predicting no change. Against 8 measured barriers for electrons, in stacks with oxidised interfaces, HSE06 was 0.80 eV off on average (25% of their size), mostly too low. That failed our check, as it did no better between like cases than predicting no change. A defect's shift of the barrier had the measured sign in 9 of 9 cases in HSE06, as a median over sites, though 7 of those medians were under 0.1 eV. No formation energy or size of a shift was checked. Where this model's barriers differ from a real gate's, a defect inside the oxide can take another charge there, and its energy differs by about its charge times that. In r²SCAN, doubling the cell's area (at one k-point) lowered the formation energies of charged defects inside the oxide by 0.07 to 0.21 eV in HfO₂ (four cases, averaging 3.5% of their mean size) and by 0.4 to 0.5 eV in SiO₂ (three, 23%). It moved two in amorphous Al₂O₃ by −0.1 and +0.7 eV, the second of which had rebuilt the small cell's glass, and two at an interface by up to 0.06 eV. A harder search, from other random starts, agreed within 0.02 eV in 22 of 23 sampled cases, and lowered one O vacancy in a glass by 1.4 eV (23%). Both used only PET-MAD. Further starts from another learned potential lowered 5 of 50 cases by over 0.1 eV, by a median of 0.4 eV (19%) and up to 4.8, and the method says whether this case had those. No search annealed, so a lower form can still be missed, above all in a glass.", "notes": ["In r²SCAN Al268 and Al152 have moved in a chain, so in effect one Al has left its site, 7.2 Å from the electrode's outer plane at interface 2, in the amorphous Al₂O₃, for a place 3.2 Å away and 8.7 Å from the electrode's outer plane at interface 1, in the amorphous Al₂O₃. So the values are of the defect together with that rearrangement.", "In HSE06 and r²SCAN the bonding also changed over 5 Å from the defect (8 bonds), which is particular to this model, and the bands' shifts include that dipole. Atoms there moved by up to 0.9 Å, so in another cell the energy could differ by half an eV or more.", "The clean oxide has filled states of its own in its gap, 1.7 eV under the Fermi level in r²SCAN.", "In HSE06 and LAK the program warned that some Bader basins are unstable, as they can be in a metal, so those atoms' charges are less sure."], "conventions": "A formation energy exchanges atoms with O₂ molecules. Edges and peaks count from the Fermi level, and the near atoms' places from the defect, with z rising through the oxide from interface 1 to 2. The barrier runs from the Fermi level to the oxide's conduction edge, and HSE06's is for its own relaxed stack. The bands' shift fades towards a far electrode because the two are shorted. A peak is one in the density of Kohn–Sham states on the oxide's atoms near the defect, between −5 and +2.8 eV, and isn't a charge transition level. An orbital of both spins that lay wholly on those atoms would count as two states. The defect's charge state counts from the clean site, and is inferred from the count of electrons, the spin and the electrode's gain of Bader electrons, where those agree. Other charge states are given if they were found within 0.7 eV in r²SCAN, or 0.35 in HSE06. The electrode's gain is a tenth to four fifths of the charge, since the oxide's polarisation offsets part of it, and its outer layer can take part. The energy of moving this site's O atom elsewhere is the vacancy's formation energy plus that of the O in its new place, in a separate cell with r²SCAN's structure, so the two don't interact. An O that is added at the interface often takes another's site and pushes that one along it or into the oxide, so its energy depends on this model's structure.", "the_site_in_the_clean_stack_in_r²SCAN": [{"atom": "O138", "bonds_angstrom": ["Al 1.79", "Al 1.81", "Al 1.84"], "bader_charge": -1.73}], "formation_energy_eV": {"HSE06": 6.06, "LAK": 6.06, "r²SCAN": 6.23}, "inferred_charge_state": {"HSE06": "0", "LAK": "0", "r²SCAN": "0"}, "moving_its_O_to_the_nearer_interface_eV": {"HSE06": 0.74, "r²SCAN": 0.67}, "agreement_of_the_functionals": {"formation_energy": "the same sign in all, with a spread of 0.17 eV, or 3% of its mean size"}, "relaxed_structure": {"HSE06": {"bonds_angstrom": {"Al152": {"O243": 1.77, "O234": 1.79, "O204": 1.82, "O253": 1.84}, "Al147": {"O260": 1.8, "O280": 1.82, "O274": 1.83, "Al268": 2.8}, "Al268": {"O282": 1.79, "O215": 1.8, "O243": 1.87, "Al147": 2.8}}, "distances_across_the_vacancy_angstrom": {"Al147–Al268": {"now": 2.8, "clean": 2.76}, "Al152–Al147": {"now": 3.0, "clean": 3.25}, "Al152–Al268": {"now": 2.68, "clean": 3.35}}, "new_bonds_between_host_atoms_angstrom": {"O134–Al264": 1.89, "Al147–O274": 1.83, "Al152–O204": 1.82, "Al152–O234": 1.79, "Al152–O253": 1.84, "O157–Al305": 2.0, "Al158–O299": 2.19, "O215–Al268": 1.8, "Al219–O236": 2.23, "Al219–O272": 1.98, "O221–Al287": 1.98, "Al224–O282": 2.01, "O243–Al268": 1.87, "O247–Al313": 2.03, "Al268–O282": 1.79}, "broken_bonds_angstrom": {"O134–Al294": 2.75, "O145–Al264": 2.54, "Al147–O234": 2.86, "Al150–O243": 2.58, "Al152–O215": 3.97, "Al152–O282": 3.95, "O157–Al307": 2.44, "O200–Al268": 5.27, "O204–Al268": 3.41, "Al208–O272": 2.76, "O210–Al314": 2.85, "O221–Al268": 4.05, "Al226–O282": 2.64, "Al268–O274": 3.71, "O298–Al301": 2.79}, "largest_move_of_a_host_atom_angstrom": {"within 5 Å": 3.32, "beyond": 0.88}, "near_atoms_angstrom": {"Al147": [-0.52, -1.01, 0.7], "Al268": [-0.04, 0.41, -1.66], "Al152": [2.14, 0.12, -0.13], "O204": [1.49, 1.0, 1.33], "O274": [-1.88, -0.1, 1.52], "O243": [1.8, 0.78, -1.74], "O260": [-1.21, -2.36, -0.28], "O215": [-1.05, 1.9, -1.69], "O234": [2.21, -1.65, 0.13], "O280": [0.09, -1.99, 2.1], "Al239": [-1.04, 2.93, -0.17], "O206": [0.82, 3.0, -0.3], "O221": [-0.86, 2.69, 1.59], "O135": [0.59, -2.45, -2.17], "Al287": [1.11, 2.82, 1.49], "O282": [0.01, 0.28, -3.45], "Al146": [-3.4, -0.13, 0.67], "O253": [3.83, 0.62, 0.41]}}, "r²SCAN": {"bonds_angstrom": {"Al152": {"O243": 1.77, "O234": 1.79, "O204": 1.83, "O253": 1.85}, "Al147": {"O260": 1.8, "O280": 1.82, "O274": 1.82, "Al268": 2.78}, "Al268": {"O282": 1.79, "O215": 1.8, "O243": 1.88, "Al147": 2.78}}, "distances_across_the_vacancy_angstrom": {"Al147–Al268": {"now": 2.78, "clean": 2.76}, "Al152–Al147": {"now": 2.98, "clean": 3.24}, "Al152–Al268": {"now": 2.67, "clean": 3.34}}, "new_bonds_between_host_atoms_angstrom": {"O134–Al264": 1.89, "Al147–O274": 1.82, "Al152–O204": 1.83, "Al152–O234": 1.79, "Al152–O253": 1.85, "O215–Al268": 1.8, "Al219–O236": 2.25, "Al219–O272": 1.99, "O221–Al287": 1.99, "Al224–O282": 2.02, "O243–Al268": 1.88, "O247–Al313": 2.04, "Al268–O282": 1.79}, "broken_bonds_angstrom": {"O134–Al294": 2.73, "O145–Al264": 2.55, "Al147–O234": 2.84, "Al150–O243": 2.58, "Al152–O215": 3.96, "Al152–O282": 3.94, "O157–Al307": 2.44, "O200–Al268": 5.24, "O204–Al268": 3.42, "Al208–O272": 2.74, "O210–Al314": 2.85, "O221–Al268": 4.05, "Al226–O282": 2.65, "Al268–O274": 3.69}, "largest_move_of_a_host_atom_angstrom": {"within 5 Å": 3.31, "beyond": 0.86}}}, "other_minima_without_the_electronic_search": {"HSE06": [{"eV_higher": 0.57}], "r²SCAN": [{"eV_higher": 0.64}]}, "electrons": {"HSE06": {"oxide_edges_nearest_the_defect_in_the_clean_stack_eV": {"valence": -4.63}, "those_edges_as_the_layer_of_defects_shifts_them_eV": {"valence": -4.88, "conduction": 0.56}, "peaks_that_it_adds_in_that_gap": [{"eV": -3.17, "state": "filled", "states_on_the_near_atoms": 1.7, "mostly_on": ["Al268", "Al147"]}], "bader_electrons_gained_by_the_electrode": -0.05, "bader_charges": {"Al152": 2.55, "Al147": 2.27, "Al268": 1.33}, "their_changes_from_the_clean_stack": {"Al152": -0.02, "Al147": -0.29, "Al268": -1.25}, "spin_on_the_near_atoms_muB": 0.0, "shift_of_the_oxide's_bands_eV_by_distance_from_that_interface": {"4 Å": 0.02, "6 Å": -0.11, "9 Å": -0.25, "12 Å": -0.24, "14 Å": -0.12}}, "LAK": {"oxide_edges_nearest_the_defect_in_the_clean_stack_eV": {"valence": -3.99}, "those_edges_as_the_layer_of_defects_shifts_them_eV": {"valence": -4.23, "conduction": 0.25}, "peaks_that_it_adds_in_that_gap": [{"eV": -3.01, "state": "filled", "states_on_the_near_atoms": 1.7, "mostly_on": ["Al268", "Al147"]}], "bader_electrons_gained_by_the_electrode": -0.07, "bader_charges": {"Al152": 2.57, "Al147": 2.34, "Al268": 1.24}, "their_changes_from_the_clean_stack": {"Al152": -0.02, "Al147": -0.25, "Al268": -1.35}, "spin_on_the_near_atoms_muB": 0.0, "shift_of_the_oxide's_bands_eV_by_distance_from_that_interface": {"4 Å": 0.04, "6 Å": -0.11, "9 Å": -0.24, "12 Å": -0.22, "14 Å": -0.11}}, "r²SCAN": {"oxide_edges_nearest_the_defect_in_the_clean_stack_eV": {"valence": -3.83}, "those_edges_as_the_layer_of_defects_shifts_them_eV": {"valence": -4.06, "conduction": 0.31}, "peaks_that_it_adds_in_that_gap": [{"eV": -2.77, "state": "filled", "states_on_the_near_atoms": 1.7, "mostly_on": ["Al268", "Al147"]}], "bader_electrons_gained_by_the_electrode": -0.06, "bader_charges": {"Al152": 2.56, "Al147": 2.3, "Al268": 1.29}, "their_changes_from_the_clean_stack": {"Al152": -0.02, "Al147": -0.27, "Al268": -1.29}, "spin_on_the_near_atoms_muB": 0.0, "shift_of_the_oxide's_bands_eV_by_distance_from_that_interface": {"4 Å": 0.04, "6 Å": -0.11, "9 Å": -0.23, "12 Å": -0.21, "14 Å": -0.11}}}, "run_times": ["search of the defect's forms with the learned potential PET-MAD, 3 runs (314 to 316 atoms): 297 to 685 s each on 16 vCPUs (AMD EPYC, Intel Xeon).", "relaxation with r²SCAN, 16 runs (315 to 316 atoms): 122 to 2,051 s each on 16 vCPUs (AMD EPYC, AMD EPYC 9755, AMD EPYC 9R45, Intel Xeon, Intel Xeon 6975P-C).", "single point with r²SCAN, 5 runs (315 to 316 atoms): 349 to 3,450 s each on 32 vCPUs (AMD EPYC, AMD EPYC 9755, Intel Xeon).", "relaxation with r²SCAN, 8 runs (314 atoms): 619 to 2,310 s each on 32 vCPUs (AMD EPYC, AMD EPYC 9755, Intel Xeon).", "relaxations with a learned potential, and not DFT, 3 runs (314 to 316 atoms): 14 to 17 s each on one shared H100.", "single point with r²SCAN, 4 runs (314 to 316 atoms): 20 to 50 s each on one H100.", "relaxation with r²SCAN, 2 runs (315 atoms): 25 to 29 s each on one H100.", "single point with HSE06, 2 runs (315 atoms): 201 to 207 s each on one H200.", "relaxation with HSE06 (315 atoms): 94 s on one H200.", "relaxation with HSE06, 4 runs (314 to 315 atoms): 59 to 91 s each on one H100.", "single point with HSE06, 3 runs (314 to 316 atoms): 236 to 342 s each on one H100.", "single point with LAK, 2 runs (315 to 316 atoms): 772 to 1,120 s each on 32 vCPUs (AMD EPYC, Intel Xeon).", "single point with LAK, 3 runs (314 to 316 atoms): 54 to 109 s each on one H100.", "survey of an interstitial's places with the learned potential PET-MAD, 2 runs (316 atoms): 180 to 207 s each on 16 vCPUs (AMD EPYC, Intel Xeon).", "single point with PBEsol, 2 runs (315 to 316 atoms): 414 to 1,700 s each on 32 vCPUs (AMD EPYC, Intel Xeon).", "single point with PBEsol (316 atoms): 36 s on one H100."]}